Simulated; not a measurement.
{"formula": "HfV4B2", "space_group": "Cmmm", "property": "orbital make-up of the electronic states", "method": {"name": "r²SCAN, with Löwdin's projections of the states", "program": "our DFT code", "known_error": "In our tests on 61 crystals, our DFT code and VASP agreed within 0.05 eV on a centre and 1 point on a share nine times in ten, but another choice of orbitals often changes a share by 10 to 60% of itself, and typically moves a centre by 0.1 eV, or by 0.3 for an early metal's d and 0.7 for a metal's p."}, "notes": ["Our DFT code projects the states on free atoms' orbitals, made orthogonal by Löwdin's method, and our own script averages over energy, so counts and shares are approximate.", "A shell's centre is the mean energy of the middle 80% of its filled states, over all its element's atoms, and its marks are the means around their 10% and 90% points. Its count includes its share of the bonds, so a formally empty shell has one too.", "Energies are from the Fermi level, and states are counted down to −17 eV. A shell may have gaps between its marks, so its centre is a mean and needn't be a level. Weight in a distant band can pull a mark far out, and the centre too.", "Densities of states are of both spins, and are converged to about 5%, except beside narrow peaks and in dips. Those at the Fermi level are averaged over about 0.1 eV, so beside a steep edge they take in its tail.", "The rest of the states lies in shells that aren't named, such as most elements' outer s, or in no orbital, as between the atoms. Most metals' empty p shells aren't projected on, so their neighbours' counts and shares take in part of that weight.", "These states are calculated without spin–orbit coupling, which would split Hf 5d."], "caution": "The crystal's structure or ground state is in some doubt; see the notes after the results.", "values": {"filled_shells": {"Hf 5d": {"electrons_per_atom": 3.0, "centre_eV": -2.75, "lower_mark_eV": -7.3, "upper_mark_eV": -0.7}, "V 3d": {"electrons_per_atom": 4.0, "centre_eV": -1.64, "lower_mark_eV": -3.5, "upper_mark_eV": -0.4}, "B 2p": {"electrons_per_atom": 2.7, "centre_eV": -3.29, "lower_mark_eV": -6.4, "upper_mark_eV": -1.2}}, "states_at_the_fermi_level_per_eV_per_atom": 0.5, "mean_states_per_eV_per_atom_in_ranges_from_the_fermi_level": {"−1.5 to 0 eV": 0.96, "−0.3 to 0 eV": 0.56, "0 to 0.3 eV": 0.52, "0 to 1.5 eV": 0.45}, "shares_at_the_fermi_level_percent": {"V 3d": 81, "Hf 5d": 7, "B 2p": 4, "the rest": 8}, "states_at_the_fermi_level_per_eV_per_atom_of_its_element": {"Hf 5d": 0.24, "V 3d": 0.71, "B 2p": 0.078}}, "structure": {"cell": {"a": 3.407, "b": 14.444, "c": 3.408}, "sites": [["Hf", "2a", 0, 0, 0], ["V", "4i", 0, 0.3294, 0], ["V", "4j", 0, 0.1702, 0.5], ["B", "4j", 0, 0.4389, 0.5]], "relaxed_in": "r²SCAN", "starting_structure": "a calculated one from the Alexandria database"}, "ground_state": {"method": "r²SCAN", "program": "our DFT code", "energy_above_hull_meV_per_atom": 81, "magnetic_order": "ferrimagnetic", "kind_of_order_is_decided_in_this_method": false}, "notes_on_the_results": {"notes": ["Within 1.5 eV of the Fermi level the density of states, per eV and atom and averaged over about 0.1 eV, is highest (1.23) at −1.35 eV. Within 1.5 eV of the Fermi level it is lowest (0.34) at +1.00 eV.", "The remaining notes are on the crystal's structure and ground state.", "The magnetic order is undecided, since the lowest states are too close to rank with confidence. DFT often gives a metal weak moments that the real one lacks, so this one's may not be real."]}, "run_times": {"this_property": ["Our DFT code, r²SCAN single point with density of states (7 atoms, 1,210 k-points, 7,600-point k-mesh for the density of states, spin-polarised): 62 s on 16 vCPUs (AMD EPYC)."]}}